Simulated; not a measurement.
{"formula": "La2RhZn", "space_group": "P2_1/m", "property": "optical response and colour of a metal", "method": {"name": "r²SCAN", "program": "dft", "known_error": "In our tests on 21 metals, its reflectance near 633 nm missed the measured one by 4 percentage points in the median, but by 19 to 28 in copper, TiN and AuAl₂, and in an earlier test by 38 in VN."}, "notes": ["The spectrum is that of independent particles, without local fields or spin–orbit coupling. The free electrons' damping isn't calculated, but taken as 0.1 eV. The transitions between bands are smeared by 0.1 eV, and their lifetimes, which would smooth peaks and dips, are left out.", "A reflectance is a flat surface's at normal incidence, and the colour is that of its mirror reflection in daylight. They and ε are means over polarisations. The film is free-standing and has that mean ε, and the sunlight is AM1.5G. The sphere is far smaller than the wavelength, and a value for a range is a mean over photon energy. The dip is the lowest clear local minimum from 390 to 750 nm, and its place is only rough.", "r²SCAN misplaces the f levels of La, so the transitions from or to them are unreliable.", "The lowest plasmon is taken as the first energy at which ε₁ rises through zero with an ε₂ under 2, or under 5 if that zero is sharp. The strongest peak of energy loss can lie far higher. Over 8 eV ε₁ often grazes zero, so the plasmon can be many eV wide, and another zero could have counted. Its energy hasn't been tested against measurement."], "values": {"unscreened_plasma_energy_of_free_electrons_eV": 3.18, "least_unscreened_plasma_energy_over_polarisations_eV": 2.94, "polarisation_of_plasmon_and_onset": "in the direction in which the crystal conducts best", "lowest_plasmon_eV": 10.92, "interband_onset_eV": null, "reflectance_percent": {"450 nm": 50, "550 nm": 49, "633 nm": 54, "650 nm": 55}, "permittivity_at_633_nm": {"ε1": -3.9, "ε2": 15}, "dip_in_reflectance": {"wavelength_nm": 530, "reflectance_percent": 48}, "interband_ε2": {"0.5 eV": 90, "0.75 eV": 58, "1 eV": 43, "1.25 eV": 30, "1.5 eV": 20, "2 eV": 15, "3 eV": 14, "5 eV": 6.5}, "plasmonic_quality_−ε1/ε2_at_633_nm": 0.26, "colour_CIELAB": {"L*": 76, "a*": 4, "b*": 0, "C*": 4}, "sunlight_absorbed_by_an_opaque_piece_percent": 39, "daylight_through_a_10_nm_film_percent": 30, "width_of_hyperbolic_range_eV": 0.0, "absorption_of_a_small_sphere_in_water_um2_per_um3": {"400 to 700 nm": 17, "700 to 1350 nm": 5.8}, "mean_interband_ε2_from_800_to_2500_nm": 44}, "structure": {"cell": {"a": 6.305, "b": 4.054, "c": 8.652, "beta": 110.69}, "sites": [["La", "2e", 0.219, 0.25, 0.4108], ["La", "2e", 0.228, 0.25, 0.9522], ["Rh", "2e", 0.6883, 0.25, 0.7904], ["Zn", "2e", 0.6343, 0.25, 0.2857]], "relaxed_in": "r²SCAN", "starting_structure": "a calculated one from the Alexandria database"}, "ground_state": {"method": "r²SCAN", "program": "dft", "energy_above_hull_meV_per_atom": 21, "magnetic_order": "none"}, "notes_on_the_results": {"notes": ["The free electrons' plasma energy is 3.18 eV (3.4 at 33° from a, 3.2 at 13° from c and 2.9 along b). The plasmon is given for light polarised in the direction in which the crystal conducts best. That polarisation's ε₁ first rises through zero at 2.25 eV, but with an ε₂ of 11 that is too damped to count as a plasmon. The lowest zero that is sharp, or has little loss, is the plasmon at 10.92 eV.", "For light polarised in the direction in which the crystal conducts best, the ε₂ of the transitions between bands is already over 1 at 0.3 eV, the lowest energy that is looked at, so no onset is given. A clear window, in which it stays under 1 just above the plasmon, is looked for only where the plasmon lies under 5 eV.", "At 633 nm, by axis, ε is −8.0 + 17i along b, −2.1 + 13i perpendicular to the bc plane and −1.6 + 15i along c. Depending on the polarisation, the reflectance runs from 50 to 62%, a contrast of 12 points.", "The absorption of a small sphere of it in water has no strong, clear peak between 0.5 and 5 eV, but rises to 81 μm² per μm³ by 5 eV. The sphere's plasmon needs ε₁ near −3.5 and a small ε₂.", "From 2.19 eV to 3.03 eV, ε₁ is negative for one polarisation and positive for another. But to count as hyperbolic it has to be larger in size than ε₂ in both, and no such range is 0.05 eV wide. Within that stretch it comes nearest at 2.40 eV, where ε is −4.4 + 17i along b and 2.4 + 13i at 29° from a."]}, "run_times": {"this_property": ["r²SCAN single point with independent-particle optics (8 atoms, 288 k-points, 116 empty bands, k·p interpolation between the k-points): 57 min on 4 vCPUs (AMD EPYC)."]}}